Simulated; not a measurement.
{"formula": "Ba2ZnSi2O7", "space_group": "C2/c", "property": "point defect", "of": {"defect": "K on Ba's site"}, "method": {"name": "r²SCAN supercell at one k-point, searched from several starting structures in PBEsol, corrected for its size, and set against HSE06's band edges", "program": "VASP 6.6.1, with our DFT code for the band edges and the permittivity, and pydefect 0.10.1 for the correction", "known_error": "Twenty-four acceptors' levels were 0.26 eV from measured ones on average, and mostly too deep, and localised holes were up to 0.8 eV too deep; formation energies were 0.5 eV off for Schottky and Frenkel pairs, nearly all in halides, and a like calculation of neutral oxygen vacancies was 0.8 eV off."}, "notes": ["Charges from +1 to −1 were calculated, in a supercell of 72 atoms whose images lie 9.6 Å apart. There, at one mean-value k-point, away from Γ, VASP relaxed nine defect structures with PBEsol, and then, with r²SCAN, the best at each charge that the defect held. A relaxation stops, often at its first step in the second functional, once it is predicted to gain under 4 meV more in the first or 8 meV in the second, and that gain is counted. One that runs out of steps may have up to 50 meV left. The size correction (after Kumagai and Oba) uses a static permittivity of 7.6 to 9.8 by axis.", "The remaining notes are on the crystal's structure and ground state.", "The gap in r²SCAN is typically 20 to 30% too narrow, by our tests."], "caution": "Some of these results are doubtful; see the notes after them.", "values": {"host_band_gap_eV": 5.92, "stable_charges": [0, -1], "further_charges_may_be_stable": true, "transition_levels": [{"charges": "0/-1", "above_valence_band_eV": 1.25, "below_conduction_band_eV": 4.67, "kind": "hole localised at the defect"}], "formation_energy_with_fermi_level_at_valence_band_top_eV": {"0": 1.6, "-1": 2.85}, "formation_energy_with_fermi_level_in_mid_gap_eV": -0.11, "growth_for_these_energies": {"favours_the_defect": "most", "chemical_potentials_from_elements_at_0_K_eV": {"K": -2.27, "Ba": -5.54}, "in_equilibrium_with": ["O₂ gas at 1000 K and 1 bar", "solid K₂ZnSi₂O₆ from the Materials Project"]}, "unpaired_electrons": {"0": 1, "-1": 0}, "capture_of_a_carrier": {"charge_before": 0, "captures": "electron", "zero_phonon_line_eV": 4.67, "relaxation_energy_eV": 1.05, "mean_phonon_energy_meV": 68, "huang_rhys_factor": 15.6, "classical_barrier_to_nonradiative_capture_eV": 3.1, "emission_peak_if_radiative_eV": 3.61, "emission_width_at_300_K_eV": 0.68}}, "structure": {"cell": {"a": 8.44, "b": 10.74, "c": 8.448, "beta": 111.07}, "sites": [["Ba", "8f", 0.2263, 0.0424, 0.4738], ["Zn", "4e", 0, 0.7416, 0.25], ["Si", "8f", 0.1141, 0.2816, 0.1371], ["O", "4e", 0, 0.3333, 0.25], ["O", "8f", 0.0286, 0.3525, 0.9555], ["O", "8f", 0.1093, 0.1323, 0.1322], ["O", "8f", 0.199, 0.1573, 0.7649]], "relaxed_in": "r²SCAN", "starting_structure": "a measured one from the Crystallography Open Database"}, "ground_state": {"method": "r²SCAN", "program": "our DFT code", "energy_above_hull_meV_per_atom": 0, "magnetic_order": "none"}, "notes_on_the_results": {"notes": ["Aligned by the mean electrostatic potential, HSE06's valence-band top lies 0.87 eV below r²SCAN's, and its conduction-band bottom 0.30 eV above r²SCAN's, whose gap is 4.74 eV with the supercell's settings. Unless it is said below, a deep level stays put while those edges move, so its depth changes by that edge's shift.", "At the level (0/−1) the hole is localised on a single O (one with 1 Ba, 1 K, 1 Si and 1 Zn neighbours). Its energy is taken from the orbital that it empties, in the distorted cell with that orbital filled, since r²SCAN would spread it out, and moves with the valence-band top from r²SCAN to HSE06. It isn't known whether the defect can turn positive, since no starting structure put a second hole into the first one's distortion.", "At a charge of −1, it has 8 O at 2.76 to 3.00 Å, where Ba had 8 O at 2.69 to 2.95 Å. At a charge of 0 the defect has the localised hole. 57% of its orbital is on one O, with 26% in all on two more O nearby. The first O's bond to Si, of 1.62 Å, lengthens by 0.04 Å, its bond to Zn, of 1.93 Å, lengthens by 0.05 Å, its bond to Ba, of 2.76 Å, lengthens by 0.25 Å, and its bond to K, of 2.87 Å, lengthens by 0.14 Å.", "At a charge of 0 the defect can capture an electron from the conduction-band bottom, which frees 4.67 eV. The atoms then move, by 3.0 amu^½ Å in mass-weighted distance, and give 1.05 eV to phonons, so the emission peaks at 3.61 eV. Of that relaxation, 0.38 eV is the correction for the cell's size, mostly for the ions' polarisation beyond it. The motion and its forces are only those within the cell. By the forces that set off that motion, the phonons' mean energy is 68 meV, and so the Huang–Rhys factor is 16. That makes the band 0.63 eV wide at half its height in the cold, and 0.68 eV at 300 K. The two states' parabolas cross 3.1 eV up, which is the classical barrier to capture without light. Any error in HSE06's gap passes into these energies. Stiff modes rule the phonons' mean energy, so the Huang–Rhys factor is a lower bound. In our tests in GaN, this method's emission peaks were 0.15 to 0.9 eV too low.", "By this method a hole also traps itself in the perfect crystal, by 0.57 eV, so no more than the rest of its depth binds it to the defect.", "With the Fermi level at the valence-band top, the formation energy is 3.19 eV at a charge of +1. By these runs that charge is never stable, and in a larger cell the defect may not keep it.", "O₂ is taken as no richer than at 1000 K and 1 bar, and all else is at 0 K. With the Fermi level less than 3.07 eV below the conduction-band bottom its energy is below zero, so it would form until it had pushed the Fermi level back.", "Only the nearest neighbours are listed, so longer bonds may be left out. HSE06 often makes so wide a gap too narrow, by a few tenths of an eV or, in the widest, by over 2 eV, so levels may lie further from one edge or both than is given, and one just inside the true gap may be missed. The edges' error also passes into the formation energies of charged states, and of those with a shallow or localised carrier."]}, "run_times": {"this_property": ["Our DFT code, r²SCAN single point (24 atoms, 30 k-points): 13 s on 4 vCPUs (AMD EPYC).", "Our DFT code, HSE06 single point with band energies (24 atoms, 18 k-points, bands at 1 k-point): 77 s on 16 vCPUs (AMD EPYC).", "Our DFT code, r²SCAN single point with band energies (24 atoms, 63 k-points, bands at 4 k-points): 9 s on 16 vCPUs (AMD EPYC).", "Our DFT code, r²SCAN DFPT Γ-point phonons, permittivity and Born charges with their ground state (24 atoms, 30 k-points, further k-points of its own for the field's response): 55 s on 16 vCPUs (Intel Xeon).", "pydefect, finite-size charge corrections, 19 runs: 3 to 5 s each on 4 vCPUs (AMD EPYC), summing to 64 s.", "Its runs, timed or not, include those on the perfect crystal, and any on an element, but not those behind its hull of competing phases."]}}